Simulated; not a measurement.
{"material": "amorphous Si₈₉B₁₁ oxynitride with 62% N", "family": "silicate glasses and oxynitrides", "design": {"base": "Si", "second": "B", "second_percent": 11, "third": null, "third_percent": 0, "fourth": null, "fourth_percent": 0, "nitrogen": 62}, "nominal_atomic_percent": {"B": 4.43, "N": 37.05, "O": 22.71, "Si": 35.82}, "method": "One cell of this glass, which learned potentials quenched from the melt and DFT then relaxed. One cell's values scatter about the glass's. Springs kept the hot anions from pairing. So fast a quench leaves more disorder than a real glass has, and the composition may really crystallise or unmix. VASP then calculated the cells in r²SCAN+rVV10 at one k-point, without spin. A learned potential proposes how the ions follow a strain or a field, and directions in which it slides are pinned. That can leave one cell's modulus a fifth too high. The moduli are Voigt's averages, an upper bound. Neighbours are counted within 1.32 times the cation's usual distance to its three nearest anions, and their means are over the cations. The mean bond length averages each kind of bond's median. The formation energy is from the elements' crystals and molecules, with no correction. The electrons' responses are plain r²SCAN's. The spectrum is of independent electrons on a finer mesh, with the empty bands raised by HSE06's shift. Tauc's line is fitted where α is 30,000 to 200,000 per cm, and no gap is given where it ends well below the cells' lowest transitions. The index is at 633 nm, from ε∞ in a finite field, with that spectrum's dispersion.", "check_against_measurements": {"summary": "Against measurements on dense films and bulk glasses of oxides and oxynitrides, this method's mean error, and its root-mean-square error in a change, were: density 1% low and 5% (45 cases); Young's modulus 18% low and 21% (29 cases); index 1% high and 3% (34 cases); dielectric constant κ 3% low and 37% (76 cases); Tauc gap 13% low and 23% (31 cases, and 1 with no value). Over amorphous materials of all sorts, they were 1% high and 2% for 50 bond lengths, and 1% high and 13% for 53 coordination numbers. No formation energy or thermal conductivity was compared.", "properties": {"density": {"bar": "met", "least_change_taken_as_resolved": "12%"}, "Young's modulus": {"bar": "missed, with an error in a change of 21% (23% among films), against a bar of 11% and 64% for predicting no change", "least_change_taken_as_resolved": "26%"}, "refractive index": {"bar": "missed, with an error in a change of 4.1% among films, against a bar of 3.5% and 19% for predicting no change", "least_change_taken_as_resolved": "7%"}, "dielectric constant κ": {"bar": "missed, with an error in a change of 37% (45% among films), against a bar of 15% and 90% for predicting no change", "least_change_taken_as_resolved": "57%"}, "Tauc gap": {"bar": "missed, with an error in a change of 23%, against a bar of 9% and 39% for predicting no change", "least_change_taken_as_resolved": "26%"}, "mean bond length": {"bar": "missed, with an error in a change of 2.7% among films, against a bar of 2% and 22% for predicting no change", "least_change_taken_as_resolved": "4%"}, "mean coordination number": {"bar": "missed, with an error in a change of 13% (15% among films), against a bar of 10% and 69% for predicting no change", "least_change_taken_as_resolved": "17%"}}}, "atoms_in_the_cell": {"B": 4, "N": 36, "O": 22, "Si": 35}, "density_g_per_cm3": 2.976, "youngs_modulus_gpa": 211.594, "mean_coordination": 3.974, "mean_bond_length_angstrom": 1.687, "formation_energy_ev_per_atom": -1.682, "bulk_modulus_gpa": 139.012, "shear_modulus_gpa": 84.888, "failures": [], "structure_from_the_learned_potential": {"cubic_cell_side_angstrom": 10.167, "positions_angstrom": {"B": [[7.557, 8.747, 5.895], [8.114, 2.783, 1.368], [8.586, 7.339, 0.21], [4.87, 0.531, 9.833]], "N": [[0.107, 3.116, 4.58], [0.238, 6.337, 6.448], [4.942, 9.86, 8.66], [1.442, 5.805, 9.018], [4.544, 9.985, 0.85], [7.957, 1.362, 0.981], [7.599, 6.34, 0.794], [7.633, 3.532, 0.194], [4.083, 1.79, 2.717], [7.321, 9.027, 7.27], [5.234, 4.793, 0.552], [2.226, 1.055, 7.433], [3.848, 7.166, 9.678], [5.234, 1.357, 6.564], [7.494, 1.13, 8.431], [2.824, 6.034, 1.514], [9.762, 1.855, 6.825], [9.086, 0.37, 4.213], [7.506, 1.926, 5.063], [1.536, 3.765, 7.118], [6.444, 0.319, 2.719], [0.81, 8.517, 3.372], [3.349, 9.385, 2.912], [5.318, 1.983, 9.817], [3.017, 2.566, 5.214], [5.481, 3.701, 4.687], [8.689, 8.037, 5.268], [0.197, 1.863, 9.292], [7.917, 8.847, 0.0], [1.795, 8.387, 0.662], [7.561, 5.515, 5.898], [2.775, 7.572, 5.075], [9.047, 7.123, 8.89], [9.915, 9.642, 8.107], [1.922, 5.104, 4.523], [1.058, 9.476, 5.627]], "O": [[3.001, 3.13, 0.403], [0.645, 4.74, 2.229], [1.032, 2.255, 1.898], [6.675, 9.398, 5.056], [9.115, 4.656, 7.977], [3.058, 3.791, 2.824], [2.446, 8.645, 7.989], [10.016, 10.049, 1.299], [6.877, 5.852, 3.345], [7.718, 8.414, 2.477], [8.571, 3.349, 2.524], [2.973, 5.913, 6.782], [2.266, 0.742, 0.756], [6.705, 5.453, 8.613], [6.768, 3.422, 7.165], [3.873, 4.148, 8.498], [4.78, 7.791, 7.165], [3.511, 10.035, 5.295], [5.101, 6.29, 5.076], [5.328, 7.223, 1.89], [9.345, 5.625, 3.996], [9.717, 7.343, 1.129]], "Si": [[7.344, 0.436, 4.17], [4.43, 3.48, 9.907], [8.976, 6.373, 5.384], [8.525, 8.692, 8.546], [4.06, 7.021, 5.986], [6.21, 0.222, 7.588], [4.078, 2.996, 3.936], [4.02, 8.394, 8.474], [4.77, 0.236, 2.524], [0.613, 1.201, 0.68], [2.099, 5.148, 2.765], [9.917, 9.099, 4.607], [6.289, 5.276, 4.72], [1.604, 3.576, 5.347], [9.717, 4.19, 3.311], [7.577, 4.786, 7.441], [4.44, 6.286, 0.913], [1.03, 2.254, 7.751], [7.634, 9.806, 1.431], [6.213, 2.603, 5.888], [10.064, 6.005, 8.166], [9.245, 1.841, 5.19], [2.511, 4.848, 8.007], [6.879, 5.055, 0.024], [2.206, 6.837, 0.068], [7.04, 2.017, 9.812], [0.435, 8.527, 1.715], [2.371, 9.105, 4.386], [3.492, 1.196, 6.208], [9.2, 1.042, 8.204], [2.701, 2.296, 1.757], [1.332, 9.669, 7.294], [2.976, 9.437, 1.253], [1.713, 6.375, 5.611], [6.935, 7.002, 2.189]]}}, "structure_relaxed_by_dft": {"cubic_cell_side_angstrom": 10.165, "positions_angstrom": {"B": [[7.551, 8.741, 5.901], [8.103, 2.777, 1.373], [8.585, 7.322, 0.213], [4.856, 0.539, 9.822]], "N": [[0.105, 3.116, 4.573], [0.239, 6.335, 6.442], [4.929, 9.861, 8.653], [1.447, 5.803, 9.012], [4.544, 9.99, 0.847], [7.949, 1.351, 0.985], [7.6, 6.331, 0.804], [7.632, 3.525, 0.192], [4.088, 1.799, 2.72], [7.314, 9.013, 7.277], [5.236, 4.788, 0.567], [2.22, 1.055, 7.425], [3.851, 7.168, 9.68], [5.228, 1.361, 6.562], [7.49, 1.122, 8.43], [2.827, 6.036, 1.514], [9.758, 1.858, 6.822], [9.081, 0.373, 4.212], [7.503, 1.927, 5.081], [1.542, 3.764, 7.114], [6.439, 0.314, 2.725], [0.808, 8.506, 3.372], [3.343, 9.391, 2.91], [5.313, 1.989, 9.808], [3.017, 2.576, 5.21], [5.486, 3.704, 4.697], [8.682, 8.04, 5.268], [0.197, 1.85, 9.289], [7.911, 8.847, 0.0], [1.791, 8.391, 0.652], [7.563, 5.516, 5.907], [2.782, 7.571, 5.079], [9.048, 7.117, 8.889], [9.911, 9.635, 8.096], [1.913, 5.11, 4.509], [1.062, 9.47, 5.621]], "O": [[2.994, 3.129, 0.397], [0.638, 4.731, 2.21], [1.033, 2.255, 1.905], [6.671, 9.411, 5.066], [9.123, 4.649, 7.978], [3.054, 3.795, 2.82], [2.448, 8.636, 7.984], [10.029, 10.051, 1.309], [6.887, 5.849, 3.351], [7.724, 8.412, 2.475], [8.549, 3.354, 2.532], [2.981, 5.902, 6.772], [2.268, 0.746, 0.751], [6.707, 5.458, 8.619], [6.773, 3.42, 7.185], [3.88, 4.157, 8.5], [4.792, 7.783, 7.162], [3.508, 10.044, 5.291], [5.101, 6.285, 5.068], [5.333, 7.227, 1.895], [9.348, 5.621, 3.996], [9.721, 7.338, 1.122]], "Si": [[7.34, 0.445, 4.173], [4.43, 3.483, 9.91], [8.975, 6.375, 5.381], [8.521, 8.683, 8.547], [4.066, 7.02, 5.982], [6.204, 0.215, 7.581], [4.081, 3.005, 3.936], [4.025, 8.388, 8.47], [4.765, 0.237, 2.525], [0.617, 1.203, 0.681], [2.09, 5.153, 2.758], [9.916, 9.1, 4.601], [6.295, 5.275, 4.726], [1.605, 3.58, 5.339], [9.714, 4.185, 3.302], [7.582, 4.787, 7.449], [4.445, 6.291, 0.913], [1.029, 2.258, 7.751], [7.621, 9.796, 1.427], [6.211, 2.61, 5.904], [10.068, 6.004, 8.161], [9.242, 1.845, 5.189], [2.515, 4.847, 8.002], [6.879, 5.05, 0.032], [2.205, 6.842, 0.066], [7.038, 2.012, 9.811], [0.437, 8.523, 1.713], [2.378, 9.099, 4.385], [3.487, 1.203, 6.209], [9.194, 1.038, 8.197], [2.705, 2.306, 1.763], [1.331, 9.665, 7.292], [2.979, 9.433, 1.243], [1.714, 6.378, 5.602], [6.939, 6.998, 2.197]]}}, "run_times": ["melt and quench on the learned potential PET-MAD-S 1.6, 6 runs (97 to 102 atoms): 4,701 to 6,117 s each on 4 vCPUs (AMD EPYC).", "r²SCAN+rVV10 relaxation in VASP, 6 runs (97 to 102 atoms): 152 to 360 s each on 16 vCPUs (AMD EPYC, Intel Xeon).", "r²SCAN response to a field in VASP, 4 runs (97 to 99 atoms): 485 to 729 s each on 16 vCPUs (AMD EPYC, Intel Xeon).", "r²SCAN+rVV10 force constants in VASP, 4 runs (97 to 99 atoms): 386 to 609 s each on 16 vCPUs (AMD EPYC, Intel Xeon).", "r²SCAN+rVV10 elastic constants in VASP, 6 runs (97 to 102 atoms): 455 to 606 s each on 16 vCPUs (AMD EPYC, Intel Xeon).", "HSE06 levels in VASP, 4 runs (97 to 99 atoms): 71 to 121 s each on 16 vCPUs (AMD EPYC, Intel Xeon).", "r²SCAN optical spectrum in VASP, 4 runs (97 to 99 atoms): 333 to 438 s each on 16 vCPUs (AMD EPYC, Intel Xeon)."]}